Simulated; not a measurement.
{"formula": "CuZn2AlTe4", "space_group": "I-42m", "property": "point defect", "of": {"defect": "Si on Al's site"}, "method": {"name": "HSE06 supercell at one k-point, with the atoms held where r²SCAN+rVV10 left them after a search in PBEsol, and corrected for its size", "program": "VASP 6.6.1, with our DFT code for the band gap and the permittivities, and pydefect 0.10.1 for the correction", "known_error": "Twenty donors' levels were 0.13 eV from measured ones on average, but the eight deeper than 0.1 eV were 0.3 off and the worst 1.2."}, "notes": ["Charges from +1 to −3 were calculated, in a supercell of 48 atoms whose images lie 11.3 Å apart. There, at one mean-value k-point, away from Γ, VASP relaxed 14 defect structures with PBEsol, and then, with r²SCAN+rVV10, the best at each charge that the defect held. A relaxation stops, often at its first step in the second functional, once it is predicted to gain under 4 meV more in the first or 8 meV in the second, and that gain is counted. One that runs out of steps may have up to 50 meV left. The size correction (after Kumagai and Oba) uses a static permittivity of 10.2 to 10.3 by axis.", "Only the nearest neighbours are listed, so longer bonds may be left out.", "The remaining notes are on the crystal's structure and ground state.", "r²SCAN+rVV10 puts Cu's and Ag's filled d levels too high, so such a compound's gap is typically 0.6 to 1.1 eV too narrow, and can close.", "With spin–orbit coupling a gap in r²SCAN+rVV10 is usually too narrow, so it needn't be nearer the real one than the gap without."], "caution": "Some of these results are doubtful; see the notes after them.", "values": {"host_band_gap_eV": 2.26, "stable_charges": [1, 0, -1], "transition_levels": [{"charges": "+1/0", "above_valence_band_eV": 1.43, "below_conduction_band_eV": 0.83}, {"charges": "0/-1", "above_valence_band_eV": 1.52, "below_conduction_band_eV": 0.74}]}, "structure": {"cell": {"a": 6.049, "c": 12.053}, "sites": [["Cu", "2a", 0, 0, 0], ["Zn", "4d", 0, 0.5, 0.25], ["Al", "2b", 0, 0, 0.5], ["Te", "8i", 0.2457, 0.2457, 0.1226]], "relaxed_in": "r²SCAN+rVV10", "starting_structure": "a calculated one from the Alexandria database"}, "ground_state": {"method": "r²SCAN+rVV10", "program": "our DFT code", "energy_above_hull_meV_per_atom": 0, "magnetic_order": "none"}, "notes_on_the_results": {"notes": ["VASP then ran HSE06 on five of the defect's structures and on the perfect cell, with the atoms held. Those are the states that were stable in r²SCAN or might become so, and the hybrid hasn't tested any other charge. The valence-band top is the perfect cell's highest level, moved by r²SCAN's step from its k-point to the true top, and the gap of 2.3 eV is HSE06's by our DFT code. These values leave out spin–orbit coupling, which narrows the ground state's gap by 0.18 eV.", "As the Fermi level rises through the gap, the defect's charge goes from +1 to 0, then −1. (+1/0) lies 1.43 eV above the valence-band top and 0.83 eV below the conduction-band bottom. (0/−1) lies 1.52 eV above the valence-band top and 0.74 eV below the conduction-band bottom.", "Counting from the valence-band top, the study from r²SCAN+rVV10's energies, in the same gap, has (+1/0) at 1.35 eV; (0/−1) at 1.49 eV.", "At a charge of +1, it has 4 Te at 2.57 Å, where Al had 4 Te at 2.63 Å. At a charge of 0, with one unpaired electron and 82% of the atoms' spin on one Si and four Te, it has 4 Te at 2.67 Å, where Al had 4 Te at 2.63 Å. At a charge of −1, it has 3 Te at 2.65 to 2.70 Å, 1 Cu at 2.81 Å and 2 Zn at 3.02 to 3.06 Å, where Al had 4 Te at 2.63 Å, and lies 1.9 Å off the site.", "At a charge of −3 at least one starting structure didn't settle, or rearranged the whole cell, and is left out.", "The charge 0 is stable by only 0.05 eV, which is within this method's error, so it may not be stable at all."]}, "run_times": {"this_property": ["Our DFT code, r²SCAN single point, 2 runs (8 atoms): 7 s (75 k-points) and 10 s (200 k-points) on 4 vCPUs (AMD EPYC).", "Our DFT code, r²SCAN single point with band energies, 3 runs (8 atoms, 75 k-points): from 7 s (bands at 13 k-points) to 11 s (bands at 49 k-points) on 4 vCPUs (AMD EPYC), summing to 27 s.", "Our DFT code, HSE06 single point with band energies (8 atoms, 75 k-points, bands at 4 k-points): 73 s on 16 vCPUs (AMD EPYC).", "Our DFT code, r²SCAN DFPT Γ-point phonons, permittivity and Born charges with their ground state (8 atoms, 75 k-points, 7×7×7 k-mesh for the density and further k-points of its own for the field's response): 34 s on 16 vCPUs (AMD EPYC).", "pydefect, finite-size charge corrections, 19 runs: 2 to 3 s each on 4 vCPUs (AMD EPYC), summing to 50 s.", "Its runs, timed or not, include those on the perfect crystal, and the semilocal search for the defect's structures."]}}